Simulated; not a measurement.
{"material": "amorphous SiO₂/largely crystalline HfO₂ with an oxide layer of 75% Dy and 25% Ta", "family": "dipole layers between amorphous silica and largely crystalline hafnia", "design": {"dopant": "Dy", "codopant": "Ta", "share": 25}, "added_cations_1e14_per_cm2": {"Dy": 5.44, "Ta": 1.81}, "method": "Learned potentials made this structure. NEP89 quenched the two films, and PET-MAD relaxed them, and then, with every mass set to 25 u, melted the middle of the stack at 5000 K, held it at 3200 K for 4.5 ps, cooled it to 1400 K in 9 ps and then to 100 K, and relaxed it. r²SCAN in our DFT code at 500 eV (PAW, Γ point, dipole correction) then relaxed it for up to 12 steps, towards 0.12 eV/Å. Atoms tagged 0 stayed where the potentials put them, and those tagged 2 moved as one body. The undoped stacks' and crystalline oxides' values were calculated beforehand in our DFT code, with the same PAW files. A threshold shift is the vacuum step of a blank, which is the same stack with a layer of HfO₂, less this stack's. The learned potential is poor for open 4f shells, so it melted Y in place of Dy, and only the DFT relaxation tells the two apart. There Dy is trivalent, with its 4f electrons held in the core, so their levels are left out of the gap.", "check_against_measurements": "This method missed its check: for six elements, differences between mean shifts were 0.32 V off, where 0.25 was allowed and predicting no change gives 0.44. That supports a large change's direction, and not its size. The other quantities are unchecked. Measured with Dy alone, in other stacks: about −0.25 V from a 1 nm cap, of which an unknown share reached the interface (Van Elshocht et al., Journal of Vacuum Science and Technology B 27, 209, 2009).", "limits": "There is no silicon channel, gate metal or fixed charge, and the layer was put at the interface by hand. The potentials have no explicit long-range electrostatics. PET-MAD's energies favour large dipoles more than r²SCAN's do, so it probably exaggerates differences between layers. The slab's free faces can set its gap. The melt's height is fixed by an assumed volume for each oxide, which the added thickness mostly repeats.", "note": "This is one small glass. Its step scatters from glass to glass by 0.6 to 1.2 V, depending on the layer, so only the mean of many is a prediction. A state's shares are as our DFT code divides it among the atoms, and another division would give other shares.", "caution": "Some of these results are doubtful; see the notes after them.", "zero_of_the_shifts": "The blank only adds HfO₂ to HfO₂, which should shift nothing, yet its vacuum step lies 0.26 ± 0.05 V from that of the stack with no layer, for an unknown cause. So the zero of these shifts is unsure by about that much, and those from the blank were mostly more negative than the measured ones.", "threshold_shift_of_all_cells_V": {"mean": -0.302, "standard_error": 0.072, "cells": 127, "mean_from_the_stack_with_no_layer": -0.039}, "r2SCAN": {"vacuum_step_hafnia_less_silica_eV": -0.687, "slab_gap_eV": 3.692, "highest_filled_state_shares": {"O": 0.93, "Si": 0.0, "Hf": 0.01, "Ta": 0.0, "Dy": 0.06}, "lowest_empty_state_shares": {"O": 0.55, "Si": 0.44, "Hf": 0.0, "Ta": 0.0, "Dy": 0.0}, "threshold_shift_V": -0.061, "largest_force_left_eV_per_angstrom": 0.096, "dopants": {"Dy": {"effective_coordination_number": 5.22, "oxygen_bond_angstrom": 2.274, "share_of_its_oxygens_on_Si": 0.26, "share_of_its_oxygens_on_Hf": 0.57}, "Ta": {"effective_coordination_number": 4.9, "oxygen_bond_angstrom": 1.927, "share_of_its_oxygens_on_Si": 0.11, "share_of_its_oxygens_on_Hf": 0.33}}, "Si_O_Si_bridges": 45, "oxygens_on_one_Si": 6, "O_O_bonds": 0}, "structure_from_the_learned_potentials": {"cell_angstrom": [10.5, 10.5, 29.0], "elements": "O Si Si O Si Si O O O O O O O O Si Si O Si O O Si O Si O O O O O O O O O Si Si Si Si O Si O O O O O O O O O Si Si Si O O Si O Si Si Si O O Si O Si O O O O O O O O Si O O O O Hf O Hf Hf O O Hf O O Hf O O O O O O O O O Hf O O O O Hf Hf O Hf Hf Hf O O Hf O Hf O O Hf Hf Hf O Hf O Hf Hf O Hf O O O O O O O O O O O O Hf O O Hf O O Hf Hf O O Ta O O O Dy O O Dy Dy O O O O O O O Dy Dy Ta O O Dy", "tags": "0011110101001001111010101000011110000011100111111000010001011110000010012121122121112112222211121212122112222122222112121111111221211112222112121111111111111111111111", "positions_angstrom": [[3.792, 8.636, 7.526], [7.759, 6.128, 5.793], [10.477, 1.422, 9.371], [5.776, 9.44, 12.079], [0.206, 8.731, 8.889], [2.075, 9.469, 11.071], [2.529, 9.743, 5.597], [4.081, 5.16, 9.751], [0.84, 8.974, 7.401], [9.707, 7.412, 8.868], [9.82, 1.981, 7.929], [0.315, 0.647, 5.909], [1.36, 8.454, 10.018], [5.934, 2.507, 5.503], [5.158, 8.145, 8.268], [6.133, 0.506, 11.703], [7.878, 3.492, 11.631], [2.958, 1.158, 9.055], [7.578, 0.973, 12.378], [5.305, 6.587, 7.885], [3.005, 3.071, 15.593], [7.894, 6.068, 7.404], [4.939, 5.352, 11.144], [7.062, 10.428, 5.457], [6.556, 3.116, 9.43], [6.581, 5.103, 5.345], [7.075, 1.338, 7.655], [5.059, 8.904, 5.22], [7.426, 7.683, 5.384], [5.032, 8.385, 9.841], [3.232, 8.713, 11.911], [6.3, 0.622, 10.112], [7.441, 4.188, 10.261], [0.003, 4.905, 5.932], [1.467, 10.311, 6.682], [2.9, 5.617, 5.726], [6.392, 8.9, 7.525], [5.436, 4.038, 5.811], [4.569, 4.147, 12.152], [4.792, 6.787, 11.894], [9.633, 1.838, 10.728], [0.161, 3.307, 5.779], [8.515, 2.015, 5.606], [6.479, 5.405, 10.664], [3.586, 4.561, 15.781], [1.553, 1.969, 9.702], [5.001, 1.519, 12.278], [8.745, 2.202, 12.057], [6.106, 1.655, 8.878], [7.073, 1.446, 6.037], [10.377, 5.223, 7.531], [4.625, 1.343, 8.235], [3.629, 8.592, 5.89], [8.736, 4.861, 9.558], [6.535, 8.962, 5.886], [9.963, 1.967, 6.309], [4.356, 5.309, 8.15], [3.282, 2.664, 13.991], [9.2, 5.596, 5.211], [4.69, 2.872, 13.177], [3.04, 0.026, 10.211], [4.736, 8.337, 11.431], [10.238, 10.273, 9.301], [1.372, 5.433, 5.258], [4.016, 4.548, 5.139], [2.956, 5.472, 7.352], [5.168, 4.098, 7.426], [2.117, 0.875, 7.756], [0.912, 7.761, 16.483], [3.246, 7.139, 5.319], [9.157, 5.873, 8.384], [0.949, 9.957, 12.161], [4.374, 7.385, 23.861], [5.352, 6.414, 15.016], [0.877, 10.199, 23.816], [6.172, 10.496, 19.724], [4.39, 1.107, 19.968], [0.876, 3.579, 22.326], [4.377, 8.831, 22.339], [9.784, 3.852, 18.008], [6.128, 4.994, 21.844], [2.664, 5.208, 19.723], [7.929, 6.335, 19.828], [4.109, 2.15, 16.396], [4.376, 3.578, 22.328], [9.698, 1.362, 18.134], [2.631, 1.213, 18.13], [6.128, 10.244, 21.854], [0.875, 4.945, 23.801], [7.874, 10.198, 23.815], [7.878, 4.946, 23.801], [2.626, 4.993, 21.845], [7.906, 3.819, 20.016], [7.92, 1.099, 19.923], [2.618, 10.491, 19.802], [7.874, 2.141, 23.857], [2.619, 9.15, 18.294], [7.874, 7.386, 23.859], [9.671, 9.049, 18.389], [6.125, 6.241, 23.431], [6.144, 5.229, 19.647], [4.374, 2.139, 23.859], [0.876, 8.833, 22.341], [0.953, 2.529, 18.445], [7.942, 2.492, 18.351], [2.627, 2.464, 22.044], [9.626, 7.718, 22.049], [7.876, 8.832, 22.34], [9.625, 10.245, 21.859], [4.403, 2.524, 18.492], [6.125, 7.718, 22.048], [2.625, 10.245, 21.856], [9.625, 6.24, 23.431], [9.624, 0.997, 23.44], [2.626, 6.24, 23.431], [0.924, 9.119, 20.233], [9.661, 5.153, 19.609], [0.876, 2.141, 23.855], [9.666, 0.018, 19.75], [6.125, 0.994, 23.438], [2.666, 3.767, 18.347], [0.904, 7.878, 18.506], [8.468, 5.358, 15.533], [4.41, 9.087, 20.184], [0.823, 3.812, 20.14], [6.16, 1.403, 18.186], [4.463, 3.834, 20.165], [9.625, 2.466, 22.045], [4.38, 10.197, 23.813], [10.145, 7.882, 14.211], [4.377, 4.944, 23.801], [6.041, 3.95, 18.034], [0.879, 6.332, 19.851], [0.91, 1.154, 19.985], [4.402, 7.849, 18.539], [9.627, 4.993, 21.843], [6.124, 2.465, 22.045], [7.874, 3.58, 22.326], [2.626, 7.719, 22.049], [4.413, 6.346, 19.951], [7.914, 7.866, 18.466], [2.626, 0.996, 23.439], [7.822, 9.082, 20.18], [0.876, 7.385, 23.86], [9.761, 6.791, 15.86], [0.589, 5.452, 15.398], [1.458, 2.75, 16.078], [4.068, 8.291, 16.469], [2.772, 6.524, 15.836], [2.734, 6.552, 18.075], [9.28, 0.039, 14.519], [6.106, 8.267, 15.672], [7.262, 1.213, 14.789], [5.94, 3.053, 14.199], [5.63, 10.357, 15.228], [9.653, 6.543, 17.937], [8.175, 7.958, 16.354], [6.147, 9.131, 18.162], [7.929, 2.646, 16.264], [9.346, 2.529, 13.5], [3.449, 10.438, 16.277], [9.875, 3.568, 15.44], [0.254, 9.64, 13.971], [6.111, 6.647, 18.017], [1.711, 10.066, 15.002], [6.18, 4.658, 15.803]]}, "structure_after_r2SCAN": {"cell_angstrom": [10.5, 10.5, 29.0], "elements": "O Si Si O Si Si O O O O O O O O Si Si O Si O O Si O Si O O O O O O O O O Si Si Si Si O Si O O O O O O O O O Si Si Si O O Si O Si Si Si O O Si O Si O O O O O O O O Si O O O O Hf O Hf Hf O O Hf O O Hf O O O O O O O O O Hf O O O O Hf Hf O Hf Hf Hf O O Hf O Hf O O Hf Hf Hf O Hf O Hf Hf O Hf O O O O O O O O O O O O Hf O O Hf O O Hf Hf O O Ta O O O Dy O O Dy Dy O O O O O O O Dy Dy Ta O O Dy", "tags": "0011110101001001111010101000011110000011100111111000010001011110000010012121122121112112222211121212122112222122222112121111111221211112222112121111111111111111111111", "positions_angstrom": [[3.792, 8.636, 7.526], [7.759, 6.128, 5.793], [10.585, 1.419, 9.314], [5.964, 9.316, 12.018], [0.257, 8.711, 8.899], [2.21, 9.446, 10.988], [2.529, 9.743, 5.597], [4.128, 5.129, 9.753], [0.84, 8.974, 7.401], [9.726, 7.406, 8.884], [9.82, 1.981, 7.929], [0.315, 0.647, 5.909], [1.461, 8.411, 9.972], [5.934, 2.507, 5.503], [5.158, 8.145, 8.268], [6.359, 0.358, 11.602], [7.992, 3.432, 11.619], [3.017, 1.164, 9.02], [7.819, 0.826, 12.231], [5.305, 6.587, 7.885], [3.656, 2.833, 15.465], [7.894, 6.068, 7.404], [5.056, 5.306, 11.104], [7.062, 10.428, 5.457], [6.558, 3.037, 9.502], [6.581, 5.103, 5.345], [7.075, 1.338, 7.655], [5.059, 8.904, 5.22], [7.426, 7.683, 5.384], [5.066, 8.346, 9.831], [3.352, 8.709, 11.871], [6.429, 0.453, 9.998], [7.508, 4.124, 10.258], [0.003, 4.905, 5.932], [1.467, 10.311, 6.682], [2.9, 5.617, 5.726], [6.392, 8.9, 7.525], [5.436, 4.038, 5.811], [4.825, 4.062, 12.085], [4.856, 6.724, 11.876], [9.734, 1.881, 10.607], [0.161, 3.307, 5.779], [8.515, 2.015, 5.606], [6.582, 5.392, 10.592], [4.327, 4.29, 15.629], [1.654, 1.99, 9.679], [5.265, 1.431, 12.093], [8.9, 2.134, 11.959], [6.124, 1.595, 8.892], [7.073, 1.446, 6.037], [10.377, 5.223, 7.531], [4.625, 1.343, 8.235], [3.629, 8.592, 5.89], [8.778, 4.793, 9.509], [6.535, 8.962, 5.886], [9.963, 1.967, 6.309], [4.356, 5.309, 8.15], [3.713, 2.502, 13.848], [9.2, 5.596, 5.211], [5.1, 2.76, 13.042], [3.139, -0.005, 10.125], [4.845, 8.276, 11.42], [10.339, 10.268, 9.306], [1.372, 5.433, 5.258], [4.016, 4.548, 5.139], [2.956, 5.472, 7.352], [5.168, 4.098, 7.426], [2.117, 0.875, 7.756], [1.688, 7.462, 16.111], [3.246, 7.139, 5.319], [9.157, 5.873, 8.384], [1.122, 10.01, 12.053], [5.184, 7.024, 23.496], [6.059, 6.169, 14.651], [1.686, 9.839, 23.451], [6.956, 10.126, 19.352], [5.187, 0.745, 19.614], [1.686, 3.219, 21.961], [5.186, 8.47, 21.974], [10.531, 3.538, 17.677], [6.938, 4.634, 21.479], [3.447, 4.867, 19.368], [8.712, 5.992, 19.447], [4.795, 1.832, 16.098], [5.185, 3.218, 21.963], [10.452, 1.042, 17.797], [3.383, 0.865, 17.812], [6.938, 9.884, 21.489], [1.685, 4.584, 23.436], [8.683, 9.838, 23.45], [8.688, 4.585, 23.436], [3.436, 4.633, 21.48], [8.694, 3.481, 19.694], [8.683, 0.747, 19.589], [3.393, 10.138, 19.452], [8.683, 1.78, 23.492], [3.399, 8.812, 17.932], [8.683, 7.025, 23.494], [10.459, 8.715, 18.023], [6.934, 5.88, 23.066], [6.922, 4.888, 19.31], [5.183, 1.778, 23.494], [1.686, 8.472, 21.976], [1.711, 2.189, 18.125], [8.703, 2.172, 18.058], [3.436, 2.104, 21.678], [10.436, 7.358, 21.684], [8.685, 8.472, 21.974], [10.434, 9.884, 21.494], [5.199, 2.172, 18.174], [6.934, 7.357, 21.683], [3.435, 9.885, 21.491], [10.435, 5.879, 23.066], [10.434, 0.637, 23.075], [3.435, 5.88, 23.066], [1.721, 8.756, 19.865], [10.447, 4.827, 19.271], [1.685, 1.781, 23.49], [10.439, -0.325, 19.393], [6.935, 0.633, 23.072], [3.466, 3.405, 18.04], [1.69, 7.534, 18.149], [9.187, 5.092, 15.235], [5.21, 8.726, 19.807], [1.609, 3.478, 19.786], [6.95, 1.024, 17.796], [5.26, 3.488, 19.828], [10.434, 2.105, 21.68], [5.189, 9.836, 23.448], [10.737, 7.713, 13.932], [5.186, 4.584, 23.436], [6.799, 3.59, 17.74], [1.661, 5.991, 19.496], [1.677, 0.793, 19.652], [5.176, 7.495, 18.164], [10.436, 4.633, 21.478], [6.933, 2.105, 21.679], [8.684, 3.22, 21.961], [3.436, 7.359, 21.684], [5.197, 6.004, 19.581], [8.699, 7.525, 18.092], [3.435, 0.635, 23.073], [8.611, 8.731, 19.802], [1.685, 7.025, 23.495], [10.514, 6.51, 15.511], [1.297, 5.172, 14.974], [2.113, 2.516, 15.946], [4.799, 7.974, 16.117], [3.541, 6.244, 15.454], [3.494, 6.216, 17.716], [9.692, -0.151, 14.492], [6.833, 8.022, 15.329], [7.729, 1.051, 14.657], [6.417, 2.88, 13.98], [6.176, 10.069, 14.925], [10.452, 6.223, 17.568], [8.906, 7.653, 16.019], [6.925, 8.759, 17.772], [8.581, 2.476, 16.017], [9.618, 2.338, 13.356], [4.086, 10.111, 15.965], [10.524, 3.304, 15.211], [0.693, 9.529, 13.882], [6.878, 6.259, 17.609], [2.215, 9.945, 14.816], [6.919, 4.478, 15.567]]}, "notes_on_the_results": {"known_limit": "Where our DFT code holds a lanthanide's 4f shell in the core, it uses pslibrary's PAW files with an added f projector. That projector was set by agreement with VASP, so a repeat in VASP isn't wholly independent. "}, "run_times": ["melt and quench of 2 cells with the learned potential PET-MAD, 64 runs (166 atoms): 2,088 to 6,981 s each on 4 vCPUs (AMD EPYC, Intel Xeon).", "r²SCAN relaxation in our DFT code, 127 runs (166 atoms): 126 to 1,321 s each on 16 vCPUs (AMD EPYC, Intel Xeon).", "HSE06 single point in our DFT code, 4 runs (166 atoms): 553 to 970 s each on 16 vCPUs (AMD EPYC, Intel Xeon)."]}